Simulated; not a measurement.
{"formula": "FrTiPo2", "space_group": "C2/c", "property": "refractive index and optical absorption", "method": {"name": "r²SCAN+rVV10 by independent particles, moved to HSE06's gap, without excitons, local fields, phonons or spin–orbit coupling", "program": "dft", "known_error": "We have no test on magnets, and in our tests on 54 other crystals with direct gaps over 1.2 eV, it missed the refractive index measured below the gap by 3% on average."}, "notes": ["In a magnet one shift for all transitions is crude, and those within an ion's own shell, which colour many such crystals, are missing. If p, d or f levels of Po form a band edge, spin–orbit coupling mixes them, which can brighten a weak or forbidden transition, though not one that parity forbids, and can shrink the spread between polarisations.", "HSE06 can hold up moments and open a false gap in a compound that is really a metal, as many with one d electron or a mixed valence are.", "The onsets share the error of HSE06's gap. In our tests on 44 magnetic insulators of 3d metals, HSE06 missed the measured gap, mostly an edge of absorption, by 0.7 eV on average, and was usually too wide.", "The remaining notes are on the crystal's structure and ground state.", "Nearly all the compounds of Fr and Po from which the hull is built are copies of like elements' compounds, so a missing competing phase is likelier than usual.", "Without a U, the gap in r²SCAN+rVV10 of a compound with moments on an open d shell can be several times too narrow.", "r²SCAN+rVV10 can choose the wrong magnetic order, or give one to a crystal that really has none."], "caution": "Some of these results are doubtful; see the notes after them.", "structure": {"cell": {"a": 8.324, "b": 13.922, "c": 6.618, "beta": 113.49}, "sites": [["Fr", "4e", 0, 0.143, 0.25], ["Ti", "4e", 0, 0.5011, 0.25], ["Po", "8f", 0.2029, 0.3872, 0.1033]], "relaxed_in": "r²SCAN+rVV10", "starting_structure": "a guess, made by putting other elements into another crystal's structure, with its cell estimated from like compounds, by learned potentials and a fit to DFT's volumes"}, "values": {"refractive_index_at_long_wavelengths": 2.46, "electronic_permittivity": 6.06, "refractive_index_at_589_nm": 2.97, "refractive_index_at_589_nm_by_polarisation": {"at 17° from b": 2.57, "at 30° from a": 2.6, "along c": 3.73}, "birefringence_at_long_wavelengths": 0.38, "birefringence_at_589_nm": 1.166, "abbe_number": null, "onset_of_direct_absorption_at_1_per_μm_eV": 2.02, "onset_above_band_gap_eV": 0.19, "onset_of_direct_absorption_at_10_per_μm_eV": 2.57, "direct_absorption_at_589_nm_per_μm": 5.8, "efficiency_of_an_ideal_solar_cell_0.5_μm_thick_by_direct_absorption_percent": 20.4}, "ground_state": {"method": "r²SCAN+rVV10", "program": "dft", "energy_above_hull_meV_per_atom": 0, "magnetic_order": "antiferromagnetic"}, "notes_on_the_results": {"notes": ["Every transition is moved up by 0.81 eV, which makes the least direct gap 1.84 eV, as in HSE06. That is also its band gap, to within 0.02 eV.", "The transition across r²SCAN+rVV10's least direct gap is forbidden or nearly so: its Kane energy 2|p|²/m is under 0.01 eV. The first transition at that point whose mean Kane energy is 1 eV or more lies 1.04 eV higher.", "Some polarisation reaches 1 per μm at 2.00 eV, and at 2.55 eV all of them do, a spread of 0.55 eV. The first polarisation lies at 3° from c and the last at 14° from b, 89° apart.", "Up to 9 eV, the mean ε₂, smoothed by 0.1 eV, has peaks of 5.8 at 2.7 eV, 7.1 at 4.3 eV and 6.4 at 6.5 eV.", "Light of 589 nm lies above the direct gap, so the index there is the real part of a complex one, which we haven't tested and which can change fast with the wavelength. The mean index rises by 0.5748 from 656 to 486 nm, for an Abbe number of 3.4, which doesn't count, since the crystal absorbs at or near those wavelengths.", "The mean indices, the absorption, its onsets and the efficiency are from n and k averaged over the three principal polarisations, whose permittivities are the eigenvalues of the complex tensor. The electronic permittivity is the mean of those eigenvalues in the static limit, and so needn't be the mean index squared. At 589 nm the three polarisations have indices of 2.57, 2.60 and 3.73, and coefficients 4πk/λ of 0.13, 0.10 and 17 per μm. The onsets that are given for single polarisations are for linear ones, which needn't be these. Where the polarisations differ much, a real film or powder can be far from their mean, depending on its grains' size and orientation.", "Sunlight (AM1.5G) offers 18.9 mA/cm² above the band gap of 1.83 eV, of which a film 500 nm thick on a mirror, with no reflection at its front, absorbs 14.5. With only the radiative loss of a perfect absorber with that gap, a film's efficiency would be 20.4%.", "The remaining notes are on the crystal's structure and ground state.", "The ground state's band edges weren't searched for again with spin–orbit coupling, so its gap with that may be too wide."]}, "run_times": {"this_property": ["HSE06 single point with band energies (16 atoms, 6 k-points, bands at 3 k-points, spin-polarised): 1.9 min on 32 vCPUs (Intel Xeon).", "r²SCAN+rVV10 single point with independent-particle optics, 2 runs (16 atoms, 64 k-points, spin-polarised): 81 s (1 k-point for the optics, 50 empty bands) and 36 min (136 empty bands, k·p interpolation between the k-points) on 16 vCPUs (AMD EPYC).", "Together these used 11 vCPU-hours."]}}